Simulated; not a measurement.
{"formula": "Sr3(PO4)2", "space_group": "P2_1/c", "property": "band gap", "method": {"name": "HSE06, without phonons or spin–orbit coupling, but for the values that name the coupling", "program": "dft"}, "structure": {"cell": {"a": 5.44, "b": 9.533, "c": 10.028, "beta": 118.65}, "sites": [["Sr", "2a", 0, 0, 0], ["Sr", "4e", 0.0571, 0.1332, 0.6569], ["P", "4e", 0.3267, 0.6725, 0.2504], ["O", "4e", 0.1818, 0.6006, 0.3334], ["O", "4e", 0.2063, 0.678, 0.7025], ["O", "4e", 0.2596, 0.5838, 0.1084], ["O", "4e", 0.3559, 0.1818, 0.1443]], "relaxed_in": "r²SCAN", "starting_structure": "a guess, made by putting other elements into another crystal's structure, and relaxing or resizing it with learned potentials"}, "values": {"band_gap_eV": 6.1, "gap_type": "direct", "valence_top_at": "Γ", "conduction_bottom_at": "Γ", "least_direct_gap_eV": 6.1, "band_gap_with_spin_orbit_eV": 6.1}, "ground_state": {"method": "r²SCAN", "program": "dft", "energy_above_hull_meV_per_atom": 99, "band_gap_eV": 5.0, "magnetic_order": "none"}, "notes_on_the_results": {"notes": ["Spin–orbit coupling doesn't change the gap in r²SCAN on this structure, and so is taken not to change HSE06's.", "The remaining notes are on the crystal's structure and ground state.", "The crystal lies 99 meV per atom above another structure of this formula, a measured one (COD 1529463) in space group R-3m."], "on_the_method": {"known_error": "In our tests on 19 crystals other than halides to which it gave over 6 eV, HSE06 missed the measured gap, mostly an edge of absorption, by 0.65 eV on average, and was usually too narrow."}}, "run_times": {"this_property": ["HSE06 single point with band energies (26 atoms, 12 k-points, bands at 6 k-points): 22 s on 16 vCPUs (AMD EPYC).", "r²SCAN+SOC single point with band energies (26 atoms, 24 k-points, with a search for the band edges over many further k-points): 29 s on 16 vCPUs (AMD EPYC).", "Together these used 14 vCPU-minutes.", "Of these, the runs added for a study of the band edges with spin–orbit coupling (methods run: r²SCAN+SOC) used 7.7 vCPU-minutes.", "A calculation may also rest on runs that weren't added for it."]}}